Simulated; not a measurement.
{"formula": "K3SmAs2S8", "space_group": "C2/c", "property": "relaxed structure and formation energy", "method": {"name": "r²SCAN+rVV10", "program": "our DFT code", "known_error": "On compounds with a large volume per atom in our tests, it missed measured formation enthalpies by 0.06 eV per atom and volumes by 1.7% on average. Its competing phases and elements may have used any of our builds. Put on one zero, their energies agreed within 0.13 meV per atom in nine of ten, but about one magnetic run in fifty ended in another state."}, "notes": ["The hull is built from a list of measured and predicted phases of these elements, in the same method. Most of those were relaxed by a learned potential and then loosely by DFT, which in a few left the potential's cell as it was.", "A label such as K1 counts that element's sites, in the structure's order.", "Our list of phases has no other structure of this formula, so none was compared.", "Sm is calculated as trivalent, with its 4f electrons held in the core, so their moment and levels are left out. Its PAW file is pslibrary's, regenerated with an added f projector that was set by agreement with VASP.", "Holding 4f in the core leaves false steps in formation energy from one lanthanide to the next. The energy above the hull mostly cancels these steps. A frozen 4f shell overstates the lanthanides' contraction. In our r²SCAN tests against measured cells, insulators' volumes were typically 2% too large with Pr or Nd and 1 to 2% too small with Dy to Tm, against 0.5% too large with Y, La or Lu. Sm's empty 4f level may really lie below the conduction band, and narrow the gap.", "The gap in r²SCAN+rVV10 is typically 20 to 30% too narrow, by our tests."], "structure": {"cell": {"a": 10.365, "b": 18.595, "c": 8.753, "beta": 116.46}, "sites": [["K", "4a", 0, 0, 0], ["K", "4e", 0, 0.2362, 0.25], ["K", "4e", 0, 0.4957, 0.25], ["Sm", "4e", 0, 0.7435, 0.25], ["As", "8f", 0.219, 0.3785, 0.1047], ["S", "8f", 0.0118, 0.3576, 0.5161], ["S", "8f", 0.1833, 0.1755, 0.6488], ["S", "8f", 0.2005, 0.1714, 0.0618], ["S", "8f", 0.2456, 0.0085, 0.872]], "relaxed_in": "r²SCAN+rVV10", "before_relaxation": {"source": "a measured one from the Crystallography Open Database", "space_group": "C2/c", "cell": {"a": 10.374, "b": 18.823, "c": 8.848, "beta": 117.01}, "sites": [["K", "4a", 0, 0, 0], ["K", "4e", 0, 0.2362, 0.25], ["K", "4e", 0, 0.495, 0.25], ["Sm", "4e", 0, 0.743, 0.25], ["As", "8f", 0.218, 0.3769, 0.104], ["S", "8f", 0.0129, 0.3562, 0.5177], ["S", "8f", 0.1835, 0.1768, 0.6524], ["S", "8f", 0.2008, 0.1718, 0.0593], ["S", "8f", 0.2461, 0.0115, 0.8716]]}}, "values": {"formation_energy_eV_per_atom": -1.089, "energy_above_hull_meV_per_atom": 0, "band_gap_eV": 2.0, "gap_is_direct": false, "least_direct_gap_eV": 2.13, "density_g_per_cm3": 2.96, "volume_Å3_per_atom": 26.97, "magnetic_order_without_4f_moments": "none", "dimensions_of_bonding": 3, "is_polar": false, "nearest_neighbours_Å": {"As–S": 2.13, "Sm–S": 2.82, "K–S": 3.12}, "neighbours": {"K1": "8 S (2 at 3.12, 2 at 3.21 and 4 at 3.71 Å)", "K2 and K3": "8 S at 3.19 to 3.45 Å", "Sm": "8 S at 2.82 to 3.10 Å", "As": "4 S (1 at 2.13 and 3 at 2.18 Å) [AsS₄ tetrahedron, angles 105 to 112°]", "S1 and S2": "1 As at 2.18 Å, 1 Sm at 2.82 to 2.86 Å and 3 K at 3.21 to 3.71 Å", "S3": "1 As at 2.18 Å, 2 Sm at 3.04 and 3.10 Å and 2 K at 3.40 and 3.71 Å", "S4": "1 As at 2.13 Å and 4 K at 3.12 to 3.26 Å"}, "shortest_distances_of_other_pairs_Å": {"K–As": 3.74}, "lowest_mixture_of_other_formulas": [{"formula": "KAsS3", "space_group": "P2_1", "share_of_atoms": 0.357, "formation_energy_eV_per_atom": -0.628, "structure_is_from": "Alexandria"}, {"formula": "K3AsS4", "space_group": "Pnma", "share_of_atoms": 0.286, "formation_energy_eV_per_atom": -1.056, "structure_is_from": "the Materials Project"}, {"formula": "SmS2", "space_group": "P2_1/c", "share_of_atoms": 0.214, "formation_energy_eV_per_atom": -2.073, "structure_is_from": "the Materials Project"}, {"formula": "KAsS2", "space_group": "Cc", "share_of_atoms": 0.143, "formation_energy_eV_per_atom": -0.784, "structure_is_by_analogy": true}], "energy_above_that_mixture_meV_per_atom": -6}, "measured": ["Measured at 220 K: a = 10.374 Å, b = 18.823 Å, c = 8.848 Å and β = 117.01° (Wu et al., Inorganic Chemistry, 2006; COD 4332844). The relaxed volume is 1.9% smaller. In the measured cell, the relaxed fractional coordinates put every atom within 0.06 Å of its measured place.", "Measured: band gap 2.2 eV (UV/vis/NIR spectroscopy).", "Measured: volume 27.49 Å³/atom (220 K, diffraction)."], "notes_on_the_results": {"notes": ["DFT reaches this structure both by itself and after a learned potential has taken the relaxation's first steps. No distortion of lower symmetry was looked for, except any that an order of spins or orbitals brings, so the crystal may be unstable against one.", "Through its 8 S, Sm shares edges with 2 Sm and 4 As. Through its 4 S, As shares edges with 2 Sm. That count leaves out K.", "The formation energy is relative to bcc K, rhombohedral Sm, grey As and orthorhombic S₈.", "The relaxed crystal is itself among the listed phases, one from the Materials Project, and the Materials Project or the COD lists a sample in its space group.", "No moments survive from a start with parallel spins.", "The band gap is indirect, from the zone-boundary point k = (0, 1, 0) to Γ. The least direct gap lies at the zone-boundary point k = (0, 1, 0). Here k is in the reciprocal axes of the conventional cell."]}, "run_times": {"relaxation_and_ground_state": ["The learned potential PET-OMat, first guess at the structure, which DFT may not use (28 atoms): 13 s on 4 vCPUs (AMD EPYC).", "Our DFT code, r²SCAN+rVV10 single point, 3 runs (28 atoms): from 16 s (16 k-points, spin-polarised) to 20 s (48 k-points) on 16 vCPUs (AMD EPYC), summing to 53 s.", "Our DFT code, r²SCAN+rVV10 relaxation, 2 runs (28 atoms): 24 s (12 k-points, 5 steps) and 25 s (16 k-points, 7 steps) on 16 vCPUs (AMD EPYC).", "Our DFT code, r²SCAN+rVV10 single point with band energies, 2 runs (28 atoms, 16 k-points): 7 s (bands at 10 k-points) and 16 s (bands at 44 k-points) on 16 vCPUs (AMD EPYC).", "Together these used 34 vCPU-minutes."]}}